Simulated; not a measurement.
{"material": "amorphous Sc₀.₆Zr₀.₄O₁.₇ on SiGe", "family": "amorphous insulators on silicon, germanium and other cubic channels", "design": {"channel": "SiGe", "host": "Sc", "guest": "Zr", "share": 0.4, "nitrogen": 0}, "what": "one cell of amorphous Sc₀.₆Zr₀.₄O₁.₇", "formula": "Sc24Zr16O68", "method": "Quenched from the melt with the learned potential PET-MAD, which also gave the vibrations, and relaxed with its cell in r²SCAN (our DFT code). The gap with vibrations is from one snapshot, so its difference from the gap at rest is noisy. A gap is at Γ. It passes over one filled level for every 20 anions, and up to as many empty ones that are spread over fewer than ten atoms. The optical permittivity is from r²SCAN in VASP.", "check_against_measurements": {"summary": "This method failed its check, against internal photoemission from one group on 12 channels and photoemission from seven groups on silicon. Between channels, a change in the insulator's conduction edge over the channel's valence edge was 0.68 eV off (root mean square), where 0.5 was allowed and predicting no change gives 0.70. A change of insulator was 0.69 eV off for electrons, against 0.64, and 0.87 for holes, against 0.92. Without silica, both were about twice as far off as predicting no change. Against internal photoemission, the conduction edges of insulators other than silica lay 0.5 eV too low on silicon, on average, and 0.5 eV too high on germanium. Barriers for holes were 0.7 eV too high on average, and Al₂O₃'s and HfO₂'s on silicon 0.9 to 2.3 eV too high. Nine of the alloy channels weren't compared, SiGe among them. The channel's gap, which the barrier for electrons subtracts, is unchecked, as are the density, the permittivity and the bonds.", "properties": {}}, "caveats": ["By our own rule, a cell is partly crystallised if its cations' strongest Bragg peak is over half a perfect crystal's. Glassy ones have 0.15 to 0.4 of it, and some lie between.", "The hybrid's gaps of these glasses can miss those of real films by about 2 eV either way. Silica's is 9.9 eV against a measured 8.9 (Afanas'ev and Stesmans, 2000)."], "quench_ps": 13.8, "partly_crystallised": false, "density_g_cm3": 4.401, "optical_permittivity_zz": 4.314, "gap_ev": {"r2scan": 4.311, "hse06": 5.419, "dielectric_dependent_pbe0": 6.01, "dielectric_dependent_pbe0_with_vibrations": 5.624}, "cations": {"Sc": {"anions_around": 6.042, "median_bond_angstrom": 2.113}, "Zr": {"anions_around": 6.562, "median_bond_angstrom": 2.129}}, "largest_force_left_ev_angstrom": 0.038, "structure_from_learned_potential": {"lattice_angstrom": [[11.11, 0.0, 0.0], [0.0, 11.11, 0.0], [0.0, 0.0, 11.11]], "sites_fractional": [["O", 0.9265, 0.3103, 0.2644], ["Sc", 0.787, 0.0275, 0.1083], ["O", 0.3198, 0.2665, 0.5937], ["O", 0.8447, 0.1664, 0.013], ["Sc", 0.8771, 0.5506, 0.0475], ["Sc", 0.4165, 0.3918, 0.9232], ["O", 0.5775, 0.6934, 0.8915], ["O", 0.4533, 0.0995, 0.3703], ["Sc", 0.6719, 0.0674, 0.7128], ["O", 0.7385, 0.1678, 0.2606], ["O", 0.8446, 0.8852, 0.0241], ["Zr", 0.8182, 0.0527, 0.3875], ["Sc", 0.4752, 0.2398, 0.4787], ["O", 0.4924, 0.2344, 0.8952], ["O", 0.3541, 0.7308, 0.7142], ["O", 0.8315, 0.4494, 0.4294], ["Sc", 0.7591, 0.7723, 0.9103], ["Sc", 0.5792, 0.5851, 0.066], ["O", 0.6001, 0.4411, 0.9385], ["O", 0.9904, 0.0141, 0.4551], ["O", 0.0344, 0.232, 0.6734], ["O", 0.4235, 0.5175, 0.7956], ["O", 0.6152, 0.0796, 0.0396], ["O", 0.6249, 0.5039, 0.2222], ["O", 0.5025, 0.0228, 0.7994], ["Sc", 0.6051, 0.5515, 0.7863], ["Zr", 0.9232, 0.8938, 0.6202], ["O", 0.3463, 0.1416, 0.1201], ["O", 0.747, 0.7394, 0.3491], ["O", 0.2628, 0.6609, 0.0008], ["O", 0.1741, 0.5879, 0.246], ["O", 0.2875, 0.1124, 0.8726], ["O", 0.17, 0.9107, 0.0554], ["Sc", 0.368, 0.935, 0.3779], ["Zr", 0.6741, 0.265, 0.9805], ["Zr", 0.2114, 0.5058, 0.0853], ["O", 0.922, 0.4383, 0.6861], ["O", 0.9076, 0.9701, 0.2368], ["O", 0.1969, 0.479, 0.6785], ["O", 0.9776, 0.7069, 0.0546], ["Zr", 0.0364, 0.4525, 0.2905], ["O", 0.1662, 0.7838, 0.8195], ["Sc", 0.9222, 0.6155, 0.7347], ["Zr", 0.2451, 0.6018, 0.8138], ["O", 0.394, 0.4594, 0.0947], ["O", 0.2928, 0.0252, 0.6147], ["O", 0.0794, 0.7696, 0.5729], ["O", 0.2354, 0.8373, 0.2777], ["Zr", 0.0377, 0.8361, 0.9398], ["Sc", 0.1348, 0.1171, 0.5578], ["O", 0.3461, 0.3288, 0.3613], ["Zr", 0.2109, 0.8624, 0.659], ["Sc", 0.5608, 0.1006, 0.2249], ["Sc", 0.0803, 0.9613, 0.287], ["O", 0.0266, 0.4565, 0.0781], ["O", 0.2115, 0.0623, 0.3784], ["Sc", 0.6728, 0.7822, 0.5207], ["Zr", 0.1626, 0.7011, 0.401], ["O", 0.5687, 0.2792, 0.1507], ["Sc", 0.874, 0.7749, 0.193], ["O", 0.7941, 0.3816, 0.0787], ["O", 0.0581, 0.5666, 0.8415], ["Zr", 0.9275, 0.3307, 0.5403], ["Zr", 0.4385, 0.0701, 0.9724], ["O", 0.8193, 0.1988, 0.4968], ["O", 0.4466, 0.9254, 0.2067], ["O", 0.7583, 0.9421, 0.5206], ["Zr", 0.3256, 0.8102, 0.1074], ["Sc", 0.2387, 0.4103, 0.5184], ["O", 0.5907, 0.6205, 0.6131], ["O", 0.2344, 0.4298, 0.9131], ["Sc", 0.3887, 0.1434, 0.7135], ["O", 0.3112, 0.5744, 0.4685], ["O", 0.0064, 0.7765, 0.3321], ["O", 0.8522, 0.0313, 0.7108], ["Sc", 0.8771, 0.6304, 0.4183], ["Sc", 0.9703, 0.2761, 0.0908], ["Zr", 0.5068, 0.8391, 0.7948], ["Sc", 0.4793, 0.4009, 0.2494], ["Sc", 0.5929, 0.7931, 0.2461], ["Sc", 0.1527, 0.0921, 0.9916], ["O", 0.8973, 0.5715, 0.2378], ["O", 0.0959, 0.1275, 0.1674], ["O", 0.0514, 0.5544, 0.4457], ["O", 0.4091, 0.8861, 0.9596], ["Sc", 0.0817, 0.3847, 0.791], ["O", 0.0521, 0.2519, 0.9237], ["O", 0.6815, 0.8851, 0.7968], ["Zr", 0.2493, 0.2001, 0.2604], ["O", 0.5251, 0.851, 0.6146], ["O", 0.8383, 0.714, 0.5818], ["O", 0.0923, 0.3153, 0.4484], ["O", 0.9193, 0.7967, 0.7944], ["Sc", 0.922, 0.1466, 0.8278], ["O", 0.019, 0.014, 0.9075], ["O", 0.725, 0.6936, 0.0929], ["O", 0.5474, 0.1636, 0.6202], ["O", 0.5924, 0.3355, 0.3855], ["Zr", 0.4313, 0.6849, 0.5478], ["O", 0.5107, 0.774, 0.404], ["O", 0.1718, 0.3515, 0.199], ["Zr", 0.7422, 0.3624, 0.2773], ["O", 0.7359, 0.2076, 0.816], ["O", 0.0775, 0.9842, 0.6695], ["O", 0.6785, 0.9557, 0.2539], ["O", 0.292, 0.81, 0.4962], ["O", 0.7939, 0.5925, 0.8604], ["O", 0.4682, 0.6985, 0.1468]]}, "structure_after_r2scan": {"lattice_angstrom": [[11.161, 0.016, 0.043], [0.016, 11.232, -0.021], [0.043, -0.021, 10.915]], "sites_fractional": [["O", 0.9276, 0.3158, 0.2697], ["Sc", 0.7904, 0.0306, 0.1066], ["O", 0.343, 0.2786, 0.6075], ["O", 0.8453, 0.1716, 0.0135], ["Sc", 0.8801, 0.5517, 0.0482], ["Sc", 0.418, 0.3908, 0.9168], ["O", 0.5762, 0.6928, 0.8924], ["O", 0.4417, 0.1059, 0.3628], ["Sc", 0.6762, 0.0575, 0.7047], ["O", 0.7409, 0.1681, 0.2635], ["O", 0.8392, 0.8855, 0.0224], ["Zr", 0.8207, 0.0506, 0.3901], ["Sc", 0.4784, 0.2402, 0.4799], ["O", 0.4917, 0.2315, 0.8952], ["O", 0.3527, 0.7304, 0.716], ["O", 0.8177, 0.4457, 0.4379], ["Sc", 0.758, 0.7697, 0.9077], ["Sc", 0.5797, 0.5843, 0.0662], ["O", 0.6004, 0.4393, 0.9333], ["O", 0.9837, 0.0054, 0.4694], ["O", 0.0336, 0.2286, 0.6709], ["O", 0.4244, 0.5199, 0.7929], ["O", 0.6175, 0.0795, 0.0403], ["O", 0.6241, 0.5024, 0.2235], ["O", 0.513, 0.0186, 0.8008], ["Sc", 0.6046, 0.5536, 0.7833], ["Zr", 0.9217, 0.8901, 0.6229], ["O", 0.3394, 0.1433, 0.1142], ["O", 0.7463, 0.7456, 0.3517], ["O", 0.265, 0.6584, 0.0041], ["O", 0.172, 0.588, 0.2479], ["O", 0.2918, 0.101, 0.867], ["O", 0.1626, 0.9143, 0.0713], ["Sc", 0.3661, 0.9373, 0.3796], ["Zr", 0.674, 0.2655, 0.9763], ["Zr", 0.2157, 0.5018, 0.0875], ["O", 0.9256, 0.4372, 0.6893], ["O", 0.912, 0.975, 0.2353], ["O", 0.1965, 0.4795, 0.6791], ["O", 0.9728, 0.7097, 0.0552], ["Zr", 0.0385, 0.4574, 0.2921], ["O", 0.1663, 0.7846, 0.8272], ["Sc", 0.9254, 0.6151, 0.7335], ["Zr", 0.2446, 0.603, 0.8151], ["O", 0.3988, 0.4604, 0.0926], ["O", 0.2868, 0.026, 0.6062], ["O", 0.0788, 0.7676, 0.5797], ["O", 0.2457, 0.8329, 0.2768], ["Zr", 0.0332, 0.8407, 0.9428], ["Sc", 0.1186, 0.101, 0.5575], ["O", 0.3479, 0.3283, 0.3636], ["Zr", 0.2109, 0.8617, 0.6629], ["Sc", 0.5658, 0.1, 0.2273], ["Sc", 0.0923, 0.9561, 0.2555], ["O", 0.0284, 0.4575, 0.0814], ["O", 0.2039, 0.057, 0.3703], ["Sc", 0.6675, 0.7898, 0.528], ["Zr", 0.1552, 0.7044, 0.4015], ["O", 0.5722, 0.2777, 0.1514], ["Sc", 0.8713, 0.7791, 0.1974], ["O", 0.7949, 0.3842, 0.0768], ["O", 0.0585, 0.5661, 0.8444], ["Zr", 0.93, 0.3319, 0.5395], ["Zr", 0.4417, 0.0676, 0.973], ["O", 0.8276, 0.196, 0.5001], ["O", 0.4504, 0.9294, 0.2026], ["O", 0.7521, 0.9484, 0.5287], ["Zr", 0.3292, 0.807, 0.1061], ["Sc", 0.2501, 0.4082, 0.521], ["O", 0.5875, 0.6309, 0.613], ["O", 0.236, 0.4293, 0.9129], ["Sc", 0.3924, 0.1339, 0.7083], ["O", 0.3085, 0.5749, 0.4677], ["O", 0.0155, 0.7862, 0.3192], ["O", 0.8542, 0.0236, 0.7226], ["Sc", 0.8587, 0.6192, 0.4216], ["Sc", 0.9725, 0.2779, 0.0924], ["Zr", 0.5052, 0.8358, 0.7913], ["Sc", 0.4809, 0.399, 0.2492], ["Sc", 0.595, 0.7969, 0.2423], ["Sc", 0.1559, 0.0976, 0.9891], ["O", 0.8922, 0.5715, 0.2403], ["O", 0.0952, 0.136, 0.1642], ["O", 0.0353, 0.5652, 0.446], ["O", 0.4063, 0.8857, 0.9554], ["Sc", 0.083, 0.3863, 0.7916], ["O", 0.0561, 0.2518, 0.9234], ["O", 0.6825, 0.8657, 0.7723], ["Zr", 0.2505, 0.2001, 0.2622], ["O", 0.5096, 0.8581, 0.6078], ["O", 0.8361, 0.716, 0.5834], ["O", 0.0966, 0.3294, 0.449], ["O", 0.9207, 0.7927, 0.7986], ["Sc", 0.9214, 0.1472, 0.8285], ["O", 0.0174, 0.0176, 0.9164], ["O", 0.7211, 0.6968, 0.0958], ["O", 0.5515, 0.1461, 0.6096], ["O", 0.5931, 0.3359, 0.3874], ["Zr", 0.427, 0.6878, 0.5416], ["O", 0.5105, 0.7751, 0.4006], ["O", 0.1767, 0.3536, 0.2012], ["Zr", 0.742, 0.3615, 0.276], ["O", 0.7354, 0.2044, 0.8118], ["O", 0.0763, 0.9784, 0.6814], ["O", 0.6827, 0.9578, 0.2563], ["O", 0.288, 0.8098, 0.4964], ["O", 0.7941, 0.5933, 0.8603], ["O", 0.4698, 0.6999, 0.147]]}, "run_times": ["r²SCAN and HSE06 on the channel's crystal in our DFT code (8 atoms): 40 s on 16 vCPUs (AMD EPYC).", "melt, quench and vibrations of the glass with PET-MAD, 6 runs (108 atoms): 1,836 to 2,384 s each on 4 vCPUs (AMD EPYC).", "r²SCAN relaxation of the glass in our DFT code, 6 runs (108 atoms): 117 to 609 s each on 16 vCPUs (AMD EPYC, Intel Xeon).", "levels of the glass in our DFT code, once with HSE06 and twice with dielectric-dependent PBE0, 6 runs (108 atoms): 247 to 283 s each on 16 vCPUs (AMD EPYC).", "melt and quench of the insulator on the channel with PET-MAD, 10 runs (220 atoms): 506 to 2,006 s each on 16 vCPUs (AMD EPYC, Intel Xeon).", "r²SCAN relaxation of the stack in our DFT code, 10 runs (220 atoms): 151 to 475 s each on 16 vCPUs (AMD EPYC, Intel Xeon)."]}